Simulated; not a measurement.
{"material": "Pt2Sn3", "space_group": "P6_3/mmc (194)", "method": "Plane-wave PAW DFT in our DFT code, on a perfect, fully ordered crystal, which may really be disordered, or stable only at another pressure or temperature. The main method, r²SCAN, relaxed it at 0 K within its space group, and searched its primitive cell for a lower electronic or magnetic state. Its Fermi surface is in r²SCAN, PBEsol, LAK (the meta-GGA of Lebeda, Aschebrock and Kümmel), HSE06 and r²SCAN with spin–orbit coupling, all from that structure and any moments, with no further search. Spin–orbit coupling is left out unless it's named. The interpolated bands were cut into sheets at a row of energies, for a thermal mean at 295 K, and Chambers's formula was summed over the electrons' semiclassical orbits on them, without magnetic breakdown. Except in any section on phonons, the scattering isn't calculated. Every state is assumed to have either the same mean free path λ or the same relaxation time, whose size then cancels from the weak-field Hall coefficient. In r²SCAN with spin–orbit coupling the sheets are the program's coarser ones, since the run with the usual ones failed. The Hall tensors for assumed scattering in r²SCAN with spin–orbit coupling, at 295 K, and any bands' parts of them, come instead from further runs, in which our own code summed the weak-field limit of Chambers's formula over the sheets' triangles, with no orbits. Those sheets were cut at the usual accuracy, though in r²SCAN with spin–orbit coupling without the program's optional refinement.", "definitions": "The Hall tensor R is that of E = (R B) × J, and is negative for electrons. Its mean is a third of its trace. The Hall density is 1/|eR|, from that mean, and counts the carriers only for a single round pocket. ρλ is the resistivity times an equal path, and its mean is that of the mean conductivity. The Hall mobility is the size of the mean R over the mean resistivity, so in an anisotropic metal it mixes directions. It's left out where the anisotropy is extreme, or puts it above the mobility for every choice of axes. The ballistic conductance is per area of the named plane. x lies along a, y in the plane of a and b, and z at right angles to both.", "tests": "Our tests, as shares of a Hall tensor's largest component (or of 0.5e-10 m³/C, if that is more), for assumed scattering: in the main method, finer meshes and sheets moved about 4,000 metals' tensors at 0 K by a median 0.3%, about one in 100 by over 10%, and the worst by 56%. Our own sum over the triangles stands in for the orbits where the usual sheets failed, where ρλ differs over tenfold between directions, or where the tensors at 0 and 295 K lie very far apart. In PBEsol, VASP with BoltzTraP2 repeated 131 cells of up to 8 atoms within a median 2.5% for equal paths and 5% for equal times, though a tenth were over about 20% off, and the worst 73%. The finer settings moved the mean transverse magnetoresistance at 100 T nm by a median 0.3% of itself and up to 20%, where it's over 0.001%. HSE06's k-mesh is twice as coarse as the others', and neither it nor the phonons' meshes were tested.", "lab_check": "Our Hall coefficients missed their lab check, which was fixed beforehand for equal paths. In 15 nonmagnetic compounds at room temperature, two of them silicides and none an aluminide, the main method's differed from the measured ones by a median 59%, with one sign wrong, and 5 of 14 elements' signs were wrong too. For equal times the compounds' differed by 57%, with no sign wrong. With the phonons' own scattering they differed by 39%, with no sign wrong, in the 14 that gave a value. Most of the measurements are of films or were read off figures, and three doubtful ones were left out. Other studies of three of our worst misses, which we looked for only afterwards, differ from those used by up to tenfold and lie nearer to ours, so these figures may overstate our errors up to twofold.", "series": ["The Pt–Sn system: Hall coefficients"], "doubts": ["Some of these results are doubtful; see the notes after them."], "with_the_phonons'_scattering": "Its phonons weren't calculated, so its stability is unchecked too.", "Hall_coefficient_at_295_K_for_assumed_scattering_1e-10_m3_C": {"r²SCAN": {"equal_mean_free_paths": {"field along a": 0.024, "field along c": 0.623, "mean": 0.224}, "equal_relaxation_times": {"field along a": 2.27, "field along c": 1.56, "mean": 2.03}}, "PBEsol": {"equal_mean_free_paths": {"field along a": -0.14, "field along c": -0.206, "mean": -0.162}, "equal_relaxation_times": {"field along a": 2.02, "field along c": 1.02, "mean": 1.69}}, "LAK": {"equal_mean_free_paths": {"field along a": 0.871, "field along c": 1.09, "mean": 0.945}, "equal_relaxation_times": {"field along a": 2.94, "field along c": 1.92, "mean": 2.6}}, "HSE06": {"equal_mean_free_paths": {"field along a": 0.224, "field along c": 1.07, "mean": 0.506}, "equal_relaxation_times": {"field along a": 1.95, "field along c": 1.65, "mean": 1.85}}, "r²SCAN with spin–orbit coupling": {"equal_mean_free_paths": {"field along a": 1.18, "field along c": 0.577, "mean": 0.979}, "equal_relaxation_times": {"field along a": 2.6, "field along c": 0.925, "mean": 2.04}}}, "its_mean_for_equal_paths": {"sign": "The methods disagree on its sign.", "range_across_methods_1e-10_m3_C": 1.14, "as_percent_of_their_mean_size": 200.0, "equal_times_give_the_opposite_sign_in": ["PBEsol"]}, "from_that_mean": {"r²SCAN": {"sign": "as of holes", "Hall_density_1e22_per_cm3": 27.9, "Hall_density_per_atom": 6.03, "Hall_mobility_for_each_nm_of_path_cm2_V_s": 0.15}, "LAK": {"sign": "as of holes", "Hall_density_1e22_per_cm3": 6.6, "Hall_density_per_atom": 1.43, "Hall_mobility_for_each_nm_of_path_cm2_V_s": 0.616}, "HSE06": {"sign": "as of holes", "Hall_density_1e22_per_cm3": 12.3, "Hall_density_per_atom": 2.67, "Hall_mobility_for_each_nm_of_path_cm2_V_s": 0.34}, "r²SCAN with spin–orbit coupling": {"sign": "as of holes", "Hall_density_1e22_per_cm3": 6.37, "Hall_density_per_atom": 1.38, "Hall_mobility_for_each_nm_of_path_cm2_V_s": 0.61}}, "by_band_in_r²SCAN_for_equal_paths": {"about": "The bands near the Fermi level, upwards in energy, but for those with next to no part. Two that a screw axis sticks together on a face of the zone count as one.", "bands": [{"percent_of_the_conductivity": 7.5, "part_of_the_mean_Hall_coefficient_1e-10_m3_C": 0.737}, {"percent_of_the_conductivity": 17.2, "part_of_the_mean_Hall_coefficient_1e-10_m3_C": 0.775}, {"percent_of_the_conductivity": 27.7, "part_of_the_mean_Hall_coefficient_1e-10_m3_C": 0.815}, {"percent_of_the_conductivity": 47.7, "part_of_the_mean_Hall_coefficient_1e-10_m3_C": -2.1}]}, "magnetoresistance": {"about": "The rise of the resistivity in a field, in % and to no finer than 0.001, for equal paths. It depends only on the field times the path. A mean is over fields and currents along x, y and z. These values have no lab check.", "transverse_mean": {"r²SCAN": {"100 T nm": 1.5, "1000 T nm": 40.0}, "PBEsol": {"100 T nm": 1.6, "1000 T nm": 43.0}, "LAK": {"100 T nm": 1.4, "1000 T nm": 40.0}, "HSE06": {"100 T nm": 1.3, "1000 T nm": 37.0}, "r²SCAN with spin–orbit coupling": {"100 T nm": 1.9, "1000 T nm": 65.0}}, "longitudinal_mean": {"r²SCAN": {"100 T nm": 0.65, "1000 T nm": 9.6}, "PBEsol": {"100 T nm": 0.66, "1000 T nm": 9.4}, "LAK": {"100 T nm": 0.53, "1000 T nm": 8.3}, "HSE06": {"100 T nm": 0.62, "1000 T nm": 9.6}, "r²SCAN with spin–orbit coupling": {"100 T nm": 0.51, "1000 T nm": 9.2}}, "in_r²SCAN_at_100_T_nm": {"field along x": {"current along x": 0.27, "current along y": 0.39, "current along z": 3.2}, "field along y": {"current along x": 0.39, "current along y": 0.28, "current along z": 3.2}, "field along z": {"current along x": 0.92, "current along y": 0.92, "current along z": 1.4}}}, "Fermi_surface": {"r²SCAN": {"rho_lambda_1e-16_ohm_m2": {"along a": 12.1, "along c": 28.6, "mean": 14.9}, "mean_speed_1e5_m_s": 9.75, "ballistic_conductance_1e15_S_m2": {"(0001)": 0.38, "(10-10)": 0.571, "(11-20)": 0.586, "(10-11)": 0.556}}, "PBEsol": {"rho_lambda_1e-16_ohm_m2": {"along a": 12.1, "along c": 26.6, "mean": 14.8}, "mean_speed_1e5_m_s": 9.03, "ballistic_conductance_1e15_S_m2": {"(0001)": 0.388, "(10-10)": 0.571, "(11-20)": 0.587, "(10-11)": 0.558}}, "LAK": {"rho_lambda_1e-16_ohm_m2": {"along a": 12.4, "along c": 29.7, "mean": 15.4}, "mean_speed_1e5_m_s": 10.2, "ballistic_conductance_1e15_S_m2": {"(0001)": 0.373, "(10-10)": 0.558, "(11-20)": 0.569, "(10-11)": 0.544}}, "HSE06": {"rho_lambda_1e-16_ohm_m2": {"along a": 11.9, "along c": 29.5, "mean": 14.9}, "mean_speed_1e5_m_s": 11.3, "ballistic_conductance_1e15_S_m2": {"(0001)": 0.378, "(10-10)": 0.577, "(11-20)": 0.59, "(10-11)": 0.562}}, "r²SCAN with spin–orbit coupling": {"rho_lambda_1e-16_ohm_m2": {"along a": 12.3, "along c": 40.2, "mean": 16.0}, "mean_speed_1e5_m_s": 8.96, "ballistic_conductance_1e15_S_m2": {"(0001)": 0.299, "(10-10)": 0.545, "(11-20)": 0.558, "(10-11)": 0.529}}}, "at_0_K": {"Hall_coefficient_1e-10_m3_C": {"r²SCAN": {"equal_mean_free_paths": {"field along a": -0.163, "field along c": 0.616, "mean": 0.097}, "equal_relaxation_times": {"field along a": 2.24, "field along c": 1.56, "mean": 2.01}}}, "largest_change_of_a_component_with_finer_meshes_and_sheets_in_r²SCAN": {"equal_mean_free_paths": {"1e-10_m3_C": 0.002, "percent_of_the_largest_component": 0.3}, "equal_relaxation_times": {"1e-10_m3_C": 0.005, "percent_of_the_largest_component": 0.2}}}, "copper_calculated_likewise": {"Hall_coefficient_at_295_K_1e-10_m3_C": {"with_the_phonons'_scattering": {"r²SCAN": -0.399, "PBEsol": -0.389, "RPBE": -0.477}, "equal_mean_free_paths": {"r²SCAN": -0.357, "PBEsol": -0.358, "LAK": -0.35, "HSE06": -0.375}, "equal_relaxation_times": {"r²SCAN": -0.452, "PBEsol": -0.453, "LAK": -0.444, "HSE06": -0.472}}, "transverse_magnetoresistance_at_100_T_nm_percent": {"r²SCAN": 0.027, "PBEsol": 0.027, "LAK": 0.027, "HSE06": 0.028}}, "structure_in_r²SCAN": {"conventional_cell": {"lengths_A": [4.3696, 4.3696, 13.0595], "angles_deg": [90.0, 90.0, 120.0]}, "primitive_vectors_A": [[4.3696, 0.0, 0.0], [-2.1848, 3.7842, 0.0], [0.0, 0.0, 13.0595]], "fractional_sites": [["Pt", 0.3333, 0.6667, 0.1429], ["Pt", 0.6667, 0.3333, 0.6429], ["Pt", 0.6667, 0.3333, 0.8571], ["Pt", 0.3333, 0.6667, 0.3571], ["Sn", 0.0, 0.0, 0.25], ["Sn", 0.0, 0.0, 0.75], ["Sn", 0.3333, 0.6667, 0.5711], ["Sn", 0.6667, 0.3333, 0.0711], ["Sn", 0.6667, 0.3333, 0.4289], ["Sn", 0.3333, 0.6667, 0.9289]]}, "notes_on_the_results": {"doubts": ["In r²SCAN its bands' parts of the mean Hall coefficient for equal paths nearly cancel, so unequal scattering could change even its sign.", "In r²SCAN its ρλ differs 2.4-fold between directions, so a polycrystal's Hall coefficient can lie far from this mean."]}, "run_times": ["r²SCAN relaxation of the crystal, with a search for lower electronic states, in our DFT code (10 atoms): 154 s on 32 vCPUs (AMD EPYC 9755).", "r²SCAN Fermi sheets at 295 K, with their orbits in a magnetic field, in our DFT code (10 atoms): 132 s on 16 vCPUs (AMD EPYC).", "r²SCAN Fermi sheets at 0 K, with their orbits in a magnetic field, in our DFT code, 2 runs (10 atoms): 28 to 46 s each on 16 vCPUs (AMD EPYC, AMD EPYC 9755).", "PBEsol Fermi sheets at 295 K, with their orbits in a magnetic field, in our DFT code (10 atoms): 126 s on 16 vCPUs (AMD EPYC).", "LAK Fermi sheets at 295 K, with their orbits in a magnetic field, in our DFT code (10 atoms): 94 s on 16 vCPUs (AMD EPYC).", "HSE06 Fermi sheets at 295 K, with their orbits in a magnetic field, in our DFT code (10 atoms): 119 s on 16 vCPUs (AMD EPYC).", "r²SCAN with spin–orbit coupling Fermi sheets at 295 K, with their orbits in a magnetic field, in our DFT code, in which at least one calculation stopped for want of memory: 184 s on 16 vCPUs (Intel Xeon).", "r²SCAN with spin–orbit coupling Fermi sheets at 295 K, with their orbits in a magnetic field, in our DFT code (10 atoms): 59 s on 16 vCPUs (AMD EPYC).", "r²SCAN with spin–orbit coupling Fermi sheets at 295 K, for the sum over their triangles, in our DFT code (10 atoms): 71 s on 16 vCPUs (AMD EPYC)."]}